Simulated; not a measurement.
{"material": "amorphous Si₉₁Mg₉ oxynitride with 41% N", "family": "silicate glasses and oxynitrides", "design": {"base": "Si", "second": "Mg", "second_percent": 9, "third": null, "third_percent": 0, "fourth": null, "fourth_percent": 0, "nitrogen": 41}, "nominal_atomic_percent": {"Mg": 3.48, "N": 25.14, "O": 36.18, "Si": 35.2}, "method": "One cell of this glass, which learned potentials quenched from the melt and DFT then relaxed. One cell's values scatter about the glass's. Springs kept the hot anions from pairing. So fast a quench leaves more disorder than a real glass has, and the composition may really crystallise or unmix. VASP then calculated the cells in r²SCAN+rVV10 at one k-point, without spin. A cell counts as relaxed if no force is over 0.15 eV/Å. A learned potential proposes how the ions follow a strain or a field, and directions in which it slides are pinned. That can leave one cell's modulus a fifth too high. The moduli are Voigt's averages, an upper bound. Neighbours are counted within 1.32 times the cation's usual distance to its three nearest anions, and their means are over the cations. The mean bond length averages each kind of bond's median. The formation energy is from the elements' crystals and molecules, whose runs had their own cutoff and k-meshes, with no correction. The electrons' responses are plain r²SCAN's. The spectrum is of independent electrons on a finer mesh, with the empty bands raised by HSE06's shift. Tauc's line is fitted where α is 30,000 to 200,000 per cm, and no gap is given where it ends well below the cells' lowest transitions. The index is at 633 nm, from ε∞ in a finite field, with that spectrum's dispersion.", "check_against_measurements": {"summary": "Against measurements on dense films and bulk glasses of oxides and oxynitrides, this method's mean error, and its root-mean-square error in a change, were: density 1% low and 5% (45 cases); Young's modulus 18% low and 21% (29 cases); index 1% high and 3% (34 cases); dielectric constant κ 3% low and 37% (76 cases); Tauc gap 13% low and 23% (31 cases, and 1 with no value). Over amorphous materials of all sorts, they were 1% high and 2% for 50 bond lengths, and 1% high and 13% for 53 coordination numbers. No formation energy or thermal conductivity was compared.", "properties": {"density": {"bar": "met", "least_change_taken_as_resolved": "12%"}, "Young's modulus": {"bar": "missed, with an error in a change of 21% (23% among films), against a bar of 11% and 64% for predicting no change", "least_change_taken_as_resolved": "26%"}, "refractive index": {"bar": "missed, with an error in a change of 4.1% among films, against a bar of 3.5% and 19% for predicting no change", "least_change_taken_as_resolved": "7%"}, "dielectric constant κ": {"bar": "missed, with an error in a change of 37% (45% among films), against a bar of 15% and 90% for predicting no change", "least_change_taken_as_resolved": "45%"}, "Tauc gap": {"bar": "missed, with an error in a change of 23%, against a bar of 9% and 39% for predicting no change", "least_change_taken_as_resolved": "26%"}, "mean bond length": {"bar": "missed, with an error in a change of 2.7% among films, against a bar of 2% and 22% for predicting no change", "least_change_taken_as_resolved": "4%"}, "mean coordination number": {"bar": "missed, with an error in a change of 13% (15% among films), against a bar of 10% and 69% for predicting no change", "least_change_taken_as_resolved": "17%"}}}, "atoms_in_the_cell": {"Mg": 3, "N": 24, "O": 35, "Si": 34}, "density_g_per_cm3": 2.72, "youngs_modulus_gpa": 127.096, "mean_coordination": 4.108, "mean_bond_length_angstrom": 1.735, "formation_energy_ev_per_atom": -2.106, "static_dielectric_constant": 7.202, "refractive_index": 1.726, "tauc_gap_ev": 5.504, "bulk_modulus_gpa": 98.933, "shear_modulus_gpa": 49.42, "electronic_dielectric_constant": 2.921, "hse06_gap_between_levels_at_gamma_ev": 4.119, "failures": [], "structure_from_the_learned_potential": {"cubic_cell_side_angstrom": 10.561, "positions_angstrom": {"Mg": [[9.079, 8.986, 9.475], [1.992, 3.34, 1.34], [8.317, 9.304, 4.67]], "N": [[3.798, 2.825, 5.906], [4.358, 7.402, 0.058], [10.095, 3.077, 6.032], [1.435, 1.003, 8.558], [0.564, 4.762, 8.219], [2.748, 8.863, 8.6], [8.309, 1.67, 1.631], [9.892, 2.732, 8.75], [10.452, 2.636, 3.34], [4.904, 0.921, 2.169], [3.533, 3.535, 2.76], [6.642, 9.324, 6.274], [4.261, 1.773, 8.579], [8.722, 5.304, 7.148], [0.103, 0.093, 2.054], [8.128, 2.149, 4.581], [4.584, 10.207, 10.274], [1.614, 9.289, 6.441], [8.777, 0.846, 7.187], [9.632, 6.34, 1.077], [6.15, 1.462, 6.413], [8.041, 7.901, 8.229], [10.097, 0.216, 4.857], [0.207, 4.103, 0.606]], "O": [[1.693, 3.93, 4.762], [5.749, 2.777, 3.95], [6.295, 6.543, 6.753], [6.501, 1.847, 10.116], [1.825, 0.675, 4.157], [4.819, 10.023, 4.299], [1.535, 6.373, 10.025], [4.819, 6.155, 2.304], [10.443, 9.83, 8.378], [5.34, 8.81, 2.14], [2.875, 1.505, 0.447], [7.03, 7.101, 1.29], [10.206, 5.359, 4.306], [8.857, 7.653, 3.293], [5.266, 8.36, 8.34], [4.051, 0.063, 6.657], [2.131, 3.316, 9.707], [8.761, 9.112, 0.973], [2.343, 6.597, 7.309], [2.069, 5.676, 1.992], [8.053, 4.014, 0.064], [7.639, 5.776, 4.674], [9.337, 0.465, 10.08], [5.987, 3.34, 1.508], [1.169, 8.822, 3.781], [9.285, 7.523, 5.742], [6.589, 3.939, 6.157], [4.085, 8.163, 6.008], [7.284, 10.157, 3.304], [6.599, 10.557, 8.6], [0.914, 8.017, 1.32], [8.57, 4.16, 2.499], [10.535, 7.291, 8.149], [3.637, 5.381, 4.425], [2.703, 9.826, 1.765]], "Si": [[0.524, 3.703, 9.553], [10.062, 0.995, 8.616], [3.777, 0.249, 1.076], [8.521, 7.563, 1.645], [6.553, 7.985, 7.487], [5.348, 7.379, 1.343], [9.145, 6.99, 7.379], [6.616, 2.592, 5.265], [3.283, 3.785, 4.728], [1.138, 9.93, 4.995], [1.217, 6.276, 8.441], [2.723, 1.83, 9.335], [8.723, 2.617, 3.026], [9.218, 4.653, 1.036], [3.54, 5.346, 2.79], [5.463, 0.828, 9.416], [4.215, 8.628, 9.566], [9.317, 1.55, 5.725], [9.818, 3.967, 7.472], [4.923, 9.555, 5.801], [2.811, 8.132, 7.006], [7.245, 5.368, 6.215], [0.157, 3.823, 4.621], [7.22, 2.731, 0.65], [5.73, 10.127, 2.972], [9.061, 6.485, 4.458], [7.144, 0.286, 7.117], [1.509, 9.923, 8.073], [0.37, 1.027, 3.485], [0.905, 6.399, 0.969], [4.987, 2.601, 2.554], [1.261, 9.291, 2.204], [4.448, 1.666, 6.827], [9.195, 0.243, 1.141]]}}, "structure_relaxed_by_dft": {"cubic_cell_side_angstrom": 10.551, "positions_angstrom": {"Mg": [[9.066, 8.989, 9.476], [2.018, 3.366, 1.316], [8.322, 9.289, 4.674]], "N": [[3.788, 2.825, 5.906], [4.355, 7.369, 0.055], [10.082, 3.081, 6.023], [1.434, 0.992, 8.586], [0.573, 4.757, 8.207], [2.738, 8.845, 8.599], [8.286, 1.676, 1.624], [9.892, 2.728, 8.736], [10.424, 2.631, 3.336], [4.915, 0.92, 2.168], [3.536, 3.537, 2.765], [6.631, 9.309, 6.269], [4.256, 1.759, 8.572], [8.72, 5.308, 7.134], [0.095, 0.09, 2.05], [8.112, 2.133, 4.581], [4.59, 10.184, 10.275], [1.612, 9.285, 6.441], [8.764, 0.857, 7.185], [9.621, 6.333, 1.076], [6.142, 1.461, 6.415], [8.032, 7.901, 8.231], [10.093, 0.213, 4.856], [0.214, 4.115, 0.613]], "O": [[1.686, 3.904, 4.725], [5.749, 2.785, 3.943], [6.284, 6.538, 6.759], [6.492, 1.849, 10.095], [1.83, 0.677, 4.152], [4.837, 10.015, 4.289], [1.546, 6.363, 10.015], [4.822, 6.158, 2.325], [10.424, 9.819, 8.369], [5.331, 8.808, 2.122], [2.893, 1.514, 0.458], [7.024, 7.084, 1.3], [10.203, 5.365, 4.304], [8.86, 7.656, 3.289], [5.242, 8.348, 8.324], [4.046, 0.065, 6.64], [2.132, 3.318, 9.71], [8.741, 9.096, 0.969], [2.354, 6.586, 7.296], [2.076, 5.67, 1.991], [8.048, 4.015, 0.053], [7.629, 5.789, 4.669], [9.309, 0.452, 10.074], [5.974, 3.349, 1.494], [1.176, 8.808, 3.777], [9.274, 7.534, 5.742], [6.579, 3.941, 6.147], [4.069, 8.156, 5.986], [7.304, 10.124, 3.282], [6.597, 10.535, 8.593], [0.905, 8.006, 1.31], [8.545, 4.159, 2.499], [10.535, 7.286, 8.142], [3.626, 5.377, 4.434], [2.694, 9.815, 1.754]], "Si": [[0.524, 3.706, 9.546], [10.039, 0.995, 8.614], [3.783, 0.243, 1.083], [8.514, 7.554, 1.645], [6.545, 7.98, 7.491], [5.348, 7.367, 1.34], [9.138, 6.993, 7.383], [6.605, 2.588, 5.264], [3.275, 3.776, 4.719], [1.137, 9.918, 4.993], [1.228, 6.269, 8.431], [2.725, 1.831, 9.334], [8.695, 2.612, 3.025], [9.204, 4.65, 1.036], [3.54, 5.35, 2.796], [5.461, 0.818, 9.409], [4.205, 8.607, 9.566], [9.311, 1.552, 5.721], [9.814, 3.965, 7.465], [4.92, 9.542, 5.79], [2.808, 8.124, 7.0], [7.237, 5.368, 6.211], [0.147, 3.82, 4.608], [7.21, 2.735, 0.639], [5.743, 10.116, 2.96], [9.057, 6.49, 4.457], [7.136, 0.278, 7.106], [1.503, 9.91, 8.08], [0.371, 1.03, 3.479], [0.899, 6.383, 0.962], [4.99, 2.602, 2.548], [1.251, 9.279, 2.197], [4.442, 1.665, 6.823], [9.167, 0.238, 1.148]]}}, "run_times": ["melt and quench on the learned potential PET-MAD-S 1.6 (with VASP's single points, to correct its pressure), 6 runs (96 to 103 atoms): 7,192 to 8,118 s each on 4 vCPUs (AMD EPYC).", "r²SCAN+rVV10 relaxation in VASP, 6 runs (96 to 103 atoms): 232 to 325 s each on 16 vCPUs (AMD EPYC, Intel Xeon).", "r²SCAN response to a field in VASP, 4 runs (96 to 103 atoms): 570 to 1,436 s each on 16 vCPUs (AMD EPYC, Intel Xeon).", "r²SCAN response to a field in VASP (again, by damped steps, as the Born charges had missed their sum rule) (103 atoms): 1,946 s on 16 vCPUs (AMD EPYC).", "r²SCAN+rVV10 force constants in VASP, 4 runs (96 to 103 atoms): 474 to 603 s each on 16 vCPUs (AMD EPYC).", "r²SCAN+rVV10 elastic constants in VASP, 6 runs (96 to 103 atoms): 573 to 889 s each on 16 vCPUs (AMD EPYC, Intel Xeon).", "HSE06 levels in VASP, 4 runs (96 to 103 atoms): 92 to 165 s each on 16 vCPUs (AMD EPYC, Intel Xeon).", "r²SCAN optical spectrum in VASP, 4 runs (96 to 103 atoms): 369 to 601 s each on 16 vCPUs (AMD EPYC, Intel Xeon)."]}